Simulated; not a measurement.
{"formula": "Ce2SeCl2", "space_group": "R-3m", "property": "plasma frequency and Fermi velocity", "method": {"name": "r²SCAN+rVV10", "program": "The DFT code and BoltzTraP2 26.3.1", "known_error": "In our tests on 28 metals, its plasma frequencies missed the measured ones by 13% in the median and were mostly too high, most of all in the magnets Fe and FeSn, at 1.7 and 2.6 times the measured."}, "notes": ["BoltzTraP2 interpolated the bands from 12098 irreducible k-points. The sums over the Fermi surface are at 300 K, without spin–orbit coupling, averaged over magnetic domains. The plasma frequency is Drude's, unscreened. All electrons are taken to have one mean free path λ, which isn't calculated. Correlations that make electrons heavier are left out.", "These are the figures of the magnetic order that is given, and can change much with that order.", "Where Ce's 4f states lie at the Fermi level, their correlation can make the real velocity and plasma frequency far lower.", "The remaining notes are on the crystal's structure and ground state.", "r²SCAN leaves the 4f electron of trivalent Ce at the Fermi level, which can make an insulator a metal. A partly filled 4f shell has several states in r²SCAN, and a calculation can end in one that is up to 0.1 eV per atom above the lowest.", "Without a U, r²SCAN+rVV10 can turn an insulating oxide or halide with moments into a metal.", "r²SCAN+rVV10 can give a metal moments that are too large, or that the real one lacks, and can choose the wrong order."], "caution": "Some of these results are doubtful; see the notes after them.", "structure": {"cell": {"a": 4.169, "c": 28.163}, "sites": [["Ce", "6c", 0, 0, 0.3933], ["Se", "3a", 0, 0, 0], ["Cl", "6c", 0, 0, 0.2154]], "relaxed_in": "r²SCAN+rVV10", "starting_structure": "a calculated one, made by putting other elements into a structure from the Materials Project or the Crystallography Open Database and relaxing it with the learned potential PET-OMat"}, "values": {"plasma_frequency_eV": 1.91, "rms_fermi_velocity_1e5_m_per_s": 2.47, "resistivity_times_mean_free_path_1e-16_ohm_m2": 35.7, "lowest_plasma_frequency_eV": 0.16, "highest_plasma_frequency_eV": 2.33, "resistivity_times_mean_free_path_along_best_axis_1e-16_ohm_m2": 23.9, "resistivity_times_mean_free_path_along_worst_axis_1e-16_ohm_m2": null}, "ground_state": {"method": "r²SCAN+rVV10", "program": "dft", "energy_above_hull_meV_per_atom": 28, "magnetic_order": "antiferromagnetic"}, "notes_on_the_results": {"notes": ["The plasma frequency is 2.33 eV in the ab plane and 0.16 along c, with a root mean square of 1.91. On their own k-mesh, these sums have 0.64 states per eV and atom at the Fermi level.", "The resistivity times λ is 23.9 × 10⁻¹⁶ Ω m² in the ab plane and 3500 along c, with a harmonic mean of 35.7. A product of over 999 isn't given as a value, since it is only rough, and the k-mesh's noise can make it far too low.", "A plasma frequency under 0.2 eV may be mostly the k-mesh's noise.", "The remaining notes are on the crystal's structure and ground state.", "Against the structure on which the magnetic orders were first compared, the lowest one's relaxation strains the crystal by up to 1.4%."]}, "run_times": {"this_property": ["r²SCAN+rVV10 single point with band energies, 38 runs (20 atoms, 168 k-points, spin-polarised): from 5.7 min (bands at 605 k-points) to 27 min (bands at 521 k-points) on 16 vCPUs, summing to 9.2 h.", "BoltzTraP2, band interpolation and Boltzmann transport, 4 runs (20 atoms): from 4 s (32 bands, 197 irreducible k-points) to 14 s (32 bands, 1,562 irreducible k-points) on 4 vCPUs, summing to 31 s.", "BoltzTraP2, band interpolation and Boltzmann transport, 2 runs (20 atoms, 32 bands): 53 s (4,292 irreducible k-points) and 5.5 min (12,098 irreducible k-points) on 32 vCPUs.", "Together these used 151 vCPU-hours."]}}